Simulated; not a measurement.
{"formula": "K2SbF5", "space_group": "Cmcm", "property": "Bader charges", "method": {"name": "r²SCAN, with Bader's analysis of the density", "program": "our DFT code", "known_error": "In our tests on over 100 crystals, our DFT code's and VASP's mean charges of an element differed by 0.01 e in the median, and by about 0.3 e at most, in perchlorates, where our DFT code's match a calculation with all the electrons."}, "notes": ["A Bader charge is not an oxidation state: in a salt it's usually smaller, and in an alloy it also counts how the atoms share the space.", "Our own script averages the atoms' charges, and gives any maximum of the density on a bond between two like atoms of a non-metal or metalloid to those atoms.", "The values leave out spin–orbit coupling.", "The remaining notes are on the crystal's structure and ground state.", "The gap of a halide in r²SCAN is typically 25 to 35% too narrow, by our tests."], "structure": {"cell": {"a": 6.225, "b": 13.275, "c": 6.55}, "sites": [["K", "4c", 0, 0.0612, 0.25], ["K", "4c", 0, 0.7441, 0.25], ["Sb", "4c", 0, 0.411, 0.25], ["F", "4c", 0, 0.2635, 0.25], ["F", "16h", 0.238, 0.381, 0.0337]], "relaxed_in": "r²SCAN", "starting_structure": "a measured one from the Crystallography Open Database"}, "values": {"mean_charges_e": {"K": 0.91, "Sb": 2.18, "F": -0.8}, "mean_basin_volumes_Å3": {"K": 19.3, "Sb": 18.8, "F": 15.6}}, "ground_state": {"method": "r²SCAN", "program": "our DFT code", "energy_above_hull_meV_per_atom": 0, "magnetic_order": "none"}, "run_times": {"this_property": ["Our DFT code, r²SCAN single point with Bader charges (16 atoms, 144 k-points): 19 s on 4 vCPUs (AMD EPYC)."]}}